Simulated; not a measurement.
{"series": "XPS lines: N in place of O at the interface, for amorphous HfO₂ between electrodes, by the electrode", "what_changes": "the electrode. The atom with the hole differs too, as each member says", "about": "These values are gathered from the members' own records, and the series may have further members that aren't given here. A pair of members is compared in the methods that have both. The methods disagree on it if two put it in opposite orders, each by more than any stated margin, and it's otherwise too close to tell if one is within that margin. Signs are counted likewise. A percentage is null where the mean size is within the margin. Agreement between methods doesn't show that they're right.", "quantities": [{"quantity": "the change that the defect makes in an atom's Hf 4f binding energy, in eV", "methods_and_checks": ["XPS binding energies by ΔSCF in VASP 6.6.1, with plane waves to 420 eV and PAW potentials, in the meta-GGA r²SCAN, the meta-GGA LAK and the GGA PBEsol, each self-consistent. A binding energy is the total energy with one core electron taken from one atom, less the ground state's, with the atoms held. The valence electrons relax about the hole. The hole is spherical and has no spin, and the other core electrons are frozen, so there are no multiplets, spin–orbit splittings, satellites or widths. The structures were relaxed beforehand in our DFT code's r²SCAN. The runs have the one k-point (¼, ¼, 0), 0.2 eV of Gaussian smearing and no spin. The electron goes to the Fermi level, so the cell stays neutral. The hole's periodic images are removed by this study's own model of a Gaussian charge between grounded plates, with the oxide's calculated optical permittivity. The metal's electrons screen the hole, partly on its own atom, whose gain is counted in the bands within about 1 eV of the Fermi level. Holes are made only in the metal and within about 5.5 Å of it, since in so small a cell a further one and its images can pull the oxide's conduction band down to the Fermi level. The defect has the lowest form that a search found near its site, from starts that were built by rule or proposed by learned potentials. It's named as it was built, and its bonds show what it became. Only a few of the added and near atoms have a hole. Most near ones were picked for a bond to an added atom or for the largest change of their potential in our DFT code, so they aren't typical. The Fermi level sets its charge. Its own images are removed by that model too, with the static permittivity and a charge that is fitted to the far atoms' levels. Each binding energy is calculated as a difference from the same line in a gas. A shift uses no measured value. Against measurements, this study's HSE06 values (r²SCAN's at metals) were off on average by 0.32 eV (28.4%) in 55 shifts of atoms at interfaces or defects (with the right sign in 50 of the 51 of 0.3 eV or more), 0.33 eV (12.1%) in 16 shifts between layers (with the right sign in 16 of the 16 of 0.3 eV or more) and 0.42 eV (42% of a typical shift of 1 eV) in 38 lines counted from another element's or from a metal's Fermi level. Our marks are 25% with nine right signs in ten for each of the first two groups, and 0.5 eV for the third. By those, the first misses. Without GeO₂'s values, whose miss led us to change Ge's PAW file, the first group was 0.29 eV (26.6%) off, and the first misses. 49 more measured values have no calculated one. A measured peak's assignment to a bonding is itself often inferred, and some were measured on another shell, as Ga's and Ge's 3d. As a test of the frozen core, HSE06's shifts between gas molecules were set against all-electron ΔSCF in PySCF: Hf 4f was, on average over 3 shifts, 0.29 eV (21%) too large. Each value is one atom's, in one small model, and atoms of one bonding differ by a few tenths of an eV in a glass. The core is frozen but for the hole."], "members": [{"member": "TaN(001) with 4.8 more O per nm²: N in place of O (built at O263), 2.1 Å into the amorphous HfO₂ from the electrode's outer plane at interface 1: Hf189, bonded to the added N, with bonds to five O and one N", "note": "With the defect, 4 bonds beyond the defect's own atoms have formed or broken, so the changes include a rearrangement of the stack. In LAK the hole on Hf189 with the defect takes much of an electron from the metal, so its line is a well-screened state's, up to about 1 eV under the poorly screened one. In r²SCAN and LAK the hole on Hf189 in the clean stack takes much of an electron from the metal, so its line is a well-screened state's, up to about 1 eV under the poorly screened one.", "r²SCAN": -0.39, "LAK": -0.4, "PBEsol": -0.37}, {"member": "TiN(001) with 5.2 more O per nm²: N in place of O (built at O287), 2.1 Å into the amorphous HfO₂ from the electrode's outer plane at interface 1: Hf199, bonded to the added N, with bonds to seven O and one N", "r²SCAN": -0.06, "LAK": -0.08, "PBEsol": -0.06}, {"member": "TiN(001): N in place of O (built at O150), 2.4 Å into the amorphous HfO₂ from the electrode's outer plane at interface 1: Hf281, bonded to the added N, with bonds to four O and two N", "note": "With the defect, 31 bonds beyond the defect's own atoms have formed or broken, so the changes include a rearrangement of the stack. In r²SCAN, LAK and PBEsol the hole on Hf281 with the defect takes much of an electron from the metal, so its line is a well-screened state's, up to about 1 eV under the poorly screened one. In r²SCAN and LAK the hole on Hf281 in the clean stack takes much of an electron from the metal, so its line is a well-screened state's, up to about 1 eV under the poorly screened one.", "r²SCAN": -1.66, "LAK": -1.68, "PBEsol": -1.53}, {"member": "Ti₃AlC(001): N in place of O (built at O237), 1.6 Å into the amorphous HfO₂ from the electrode's outer plane at interface 1: Hf154, bonded to the added N, with bonds to five O and one N", "note": "In r²SCAN, LAK and PBEsol the hole on Hf154 in the clean stack takes much of an electron from the metal, so its line is a well-screened state's, up to about 1 eV under the poorly screened one.", "r²SCAN": -0.43, "LAK": -0.44, "PBEsol": -0.42}, {"member": "W(110) with 6.2 more O per nm²: N in place of O (built at O97), 1.3 Å outside the electrode's outer plane at interface 1: Hf94, bonded to the added N, with bonds to six O and one N", "note": "In r²SCAN, LAK and PBEsol the hole on Hf94 with the defect takes much of an electron from the metal, so its line is a well-screened state's, up to about 1 eV under the poorly screened one. In r²SCAN, LAK and PBEsol the hole on Hf94 in the clean stack takes much of an electron from the metal, so its line is a well-screened state's, up to about 1 eV under the poorly screened one.", "r²SCAN": -0.33, "LAK": -0.34, "PBEsol": -0.29}], "agreement": {"margin": 0.1, "all methods": {"on_each_member's_sign": {"agree": 4, "disagree": 0, "too_close_to_tell": 1}, "on_each_pair's_order": {"agree": 7, "disagree": 0, "too_close_to_tell": 3}}, "LAK against r²SCAN": {"on_each_member's_sign": {"agree": 4, "disagree": 0, "too_close_to_tell": 1}, "on_each_pair's_order": {"agree": 7, "disagree": 0, "too_close_to_tell": 3}, "mean_difference": -0.014, "mean_absolute_difference_as_percent_of_the_mean_size": 2.4, "mean_absolute_difference_in_changes_between_members_as_percent_of_their_mean_size": 0.9}, "PBEsol against r²SCAN": {"on_each_member's_sign": {"agree": 4, "disagree": 0, "too_close_to_tell": 1}, "on_each_pair's_order": {"agree": 7, "disagree": 0, "too_close_to_tell": 3}, "mean_difference": 0.04, "mean_absolute_difference_as_percent_of_the_mean_size": 7.0, "mean_absolute_difference_in_changes_between_members_as_percent_of_their_mean_size": 8.8}}}, {"quantity": "the added atom's N 1s binding energy from the Fermi level, in eV", "methods_and_checks": ["XPS binding energies by ΔSCF in VASP 6.6.1, with plane waves to 420 eV and PAW potentials, in the meta-GGA r²SCAN, the meta-GGA LAK and the GGA PBEsol, each self-consistent. A binding energy is the total energy with one core electron taken from one atom, less the ground state's, with the atoms held. The valence electrons relax about the hole. The hole is spherical and has no spin, and the other core electrons are frozen, so there are no multiplets, spin–orbit splittings, satellites or widths. The structures were relaxed beforehand in our DFT code's r²SCAN. The runs have the one k-point (¼, ¼, 0), 0.2 eV of Gaussian smearing and no spin. The electron goes to the Fermi level, so the cell stays neutral. The hole's periodic images are removed by this study's own model of a Gaussian charge between grounded plates, with the oxide's calculated optical permittivity. The metal's electrons screen the hole, partly on its own atom, whose gain is counted in the bands within about 1 eV of the Fermi level. Holes are made only in the metal and within about 5.5 Å of it, since in so small a cell a further one and its images can pull the oxide's conduction band down to the Fermi level. The defect has the lowest form that a search found near its site, from starts that were built by rule or proposed by learned potentials. It's named as it was built, and its bonds show what it became. Only a few of the added and near atoms have a hole. Most near ones were picked for a bond to an added atom or for the largest change of their potential in our DFT code, so they aren't typical. The Fermi level sets its charge. Its own images are removed by that model too, with the static permittivity and a charge that is fitted to the far atoms' levels. Each binding energy is calculated as a difference from the same line in a gas, and put on an absolute scale by the measured N 1s at 405.56 eV in NH₃ (as given in Huang, J. Chem. Theory Comput., 20, 7990, 2024). A shift uses no measured value. Against measurements, this study's HSE06 values (r²SCAN's at metals) were off on average by 0.32 eV (28.4%) in 55 shifts of atoms at interfaces or defects (with the right sign in 50 of the 51 of 0.3 eV or more), 0.33 eV (12.1%) in 16 shifts between layers (with the right sign in 16 of the 16 of 0.3 eV or more) and 0.42 eV (42% of a typical shift of 1 eV) in 38 lines counted from another element's or from a metal's Fermi level. Our marks are 25% with nine right signs in ten for each of the first two groups, and 0.5 eV for the third. By those, the first misses. Without GeO₂'s values, whose miss led us to change Ge's PAW file, the first group was 0.29 eV (26.6%) off, and the first misses. 49 more measured values have no calculated one. A measured peak's assignment to a bonding is itself often inferred, and some were measured on another shell, as Ga's and Ge's 3d. As a test of the frozen core, HSE06's shifts between gas molecules were set against all-electron ΔSCF in PySCF: N 1s was, on average over 5 shifts, 0.07 eV (2%) off. Each value is one atom's, in one small model, and atoms of one bonding differ by a few tenths of an eV in a glass. The core is frozen but for the hole."], "members": [{"member": "TaN(001) with 4.8 more O per nm²: N in place of O (built at O263), 2.1 Å into the amorphous HfO₂ from the electrode's outer plane at interface 1: N314, added, with bonds to two Hf and one Ta", "note": "With the defect, 4 bonds beyond the defect's own atoms have formed or broken, so the changes include a rearrangement of the stack.", "r²SCAN": 396.26, "LAK": 396.21, "PBEsol": 396.5}, {"member": "TiN(001) with 5.2 more O per nm²: N in place of O (built at O287), 2.1 Å into the amorphous HfO₂ from the electrode's outer plane at interface 1: N302, added, with bonds to two Hf and one Ti", "r²SCAN": 395.08, "LAK": 394.99, "PBEsol": 395.37}, {"member": "TiN(001): N in place of O (built at O150), 2.4 Å into the amorphous HfO₂ from the electrode's outer plane at interface 1: N290, added, with bonds to three Hf and one Ti", "note": "With the defect, 31 bonds beyond the defect's own atoms have formed or broken, so the changes include a rearrangement of the stack.", "r²SCAN": 396.48, "LAK": 396.44, "PBEsol": 396.66}, {"member": "Ti₃AlC(001): N in place of O (built at O237), 1.6 Å into the amorphous HfO₂ from the electrode's outer plane at interface 1: N286, added, with bonds to two Hf, one Al and one Ti", "r²SCAN": 396.17, "LAK": 396.03, "PBEsol": 396.43}, {"member": "W(110) with 6.2 more O per nm²: N in place of O (built at O97), 1.3 Å outside the electrode's outer plane at interface 1: N251, added, with bonds to three W and one Hf", "r²SCAN": 396.81, "LAK": 396.7, "PBEsol": 397.14}], "agreement": {"margin": 0.1, "all methods": {"on_each_member's_sign": {"agree": 5, "disagree": 0}, "on_each_pair's_order": {"agree": 9, "disagree": 0, "too_close_to_tell": 1}}, "LAK against r²SCAN": {"on_each_member's_sign": {"agree": 5, "disagree": 0}, "on_each_pair's_order": {"agree": 9, "disagree": 0, "too_close_to_tell": 1}, "mean_difference": -0.086, "mean_absolute_difference_as_percent_of_the_mean_size": 0.0, "mean_absolute_difference_in_changes_between_members_as_percent_of_their_mean_size": 6.9}, "PBEsol against r²SCAN": {"on_each_member's_sign": {"agree": 5, "disagree": 0}, "on_each_pair's_order": {"agree": 9, "disagree": 0, "too_close_to_tell": 1}, "mean_difference": 0.26, "mean_absolute_difference_as_percent_of_the_mean_size": 0.1, "mean_absolute_difference_in_changes_between_members_as_percent_of_their_mean_size": 9.3}}}, {"quantity": "the change that the defect makes in an atom's O 1s binding energy, in eV", "methods_and_checks": ["XPS binding energies by ΔSCF in VASP 6.6.1, with plane waves to 420 eV and PAW potentials, in the meta-GGA r²SCAN, the meta-GGA LAK and the GGA PBEsol, each self-consistent. A binding energy is the total energy with one core electron taken from one atom, less the ground state's, with the atoms held. The valence electrons relax about the hole. The hole is spherical and has no spin, and the other core electrons are frozen, so there are no multiplets, spin–orbit splittings, satellites or widths. The structures were relaxed beforehand in our DFT code's r²SCAN. The runs have the one k-point (¼, ¼, 0), 0.2 eV of Gaussian smearing and no spin. The electron goes to the Fermi level, so the cell stays neutral. The hole's periodic images are removed by this study's own model of a Gaussian charge between grounded plates, with the oxide's calculated optical permittivity. The metal's electrons screen the hole, partly on its own atom, whose gain is counted in the bands within about 1 eV of the Fermi level. Holes are made only in the metal and within about 5.5 Å of it, since in so small a cell a further one and its images can pull the oxide's conduction band down to the Fermi level. The defect has the lowest form that a search found near its site, from starts that were built by rule or proposed by learned potentials. It's named as it was built, and its bonds show what it became. Only a few of the added and near atoms have a hole. Most near ones were picked for a bond to an added atom or for the largest change of their potential in our DFT code, so they aren't typical. The Fermi level sets its charge. Its own images are removed by that model too, with the static permittivity and a charge that is fitted to the far atoms' levels. Each binding energy is calculated as a difference from the same line in a gas, and put on an absolute scale by the measured O 1s at 539.9 eV in H₂O (as given in Huang, J. Chem. Theory Comput., 20, 7990, 2024). A shift uses no measured value. Against measurements, this study's HSE06 values (r²SCAN's at metals) were off on average by 0.32 eV (28.4%) in 55 shifts of atoms at interfaces or defects (with the right sign in 50 of the 51 of 0.3 eV or more), 0.33 eV (12.1%) in 16 shifts between layers (with the right sign in 16 of the 16 of 0.3 eV or more) and 0.42 eV (42% of a typical shift of 1 eV) in 38 lines counted from another element's or from a metal's Fermi level. Our marks are 25% with nine right signs in ten for each of the first two groups, and 0.5 eV for the third. By those, the first misses. Without GeO₂'s values, whose miss led us to change Ge's PAW file, the first group was 0.29 eV (26.6%) off, and the first misses. 49 more measured values have no calculated one. A measured peak's assignment to a bonding is itself often inferred, and some were measured on another shell, as Ga's and Ge's 3d. Of the shifts in the first two groups, O's 12 were 0.50 eV (32.1%) off. As a test of the frozen core, HSE06's shifts between gas molecules were set against all-electron ΔSCF in PySCF: O 1s was, on average over 15 shifts, 0.02 eV (1%) off. Each value is one atom's, in one small model, and atoms of one bonding differ by a few tenths of an eV in a glass. The core is frozen but for the hole."], "members": [{"member": "TiN(001) with 5.2 more O per nm²: N in place of O (built at O287), 2.1 Å into the amorphous HfO₂ from the electrode's outer plane at interface 1: O145, 3.4 Å from the defect's centre, with bonds to four Hf", "r²SCAN": -0.14, "LAK": -0.16, "PBEsol": -0.13}, {"member": "TiN(001): N in place of O (built at O150), 2.4 Å into the amorphous HfO₂ from the electrode's outer plane at interface 1: O153, 3.4 Å from the defect's centre, with bonds to three Hf", "note": "With the defect, 31 bonds beyond the defect's own atoms have formed or broken, so the changes include a rearrangement of the stack.", "r²SCAN": 0.52, "LAK": 0.51, "PBEsol": 0.5}, {"member": "Ti₃AlC(001): N in place of O (built at O237), 1.6 Å into the amorphous HfO₂ from the electrode's outer plane at interface 1: O259, 3.4 Å from the defect's centre, with bonds to four Hf", "r²SCAN": -0.12, "LAK": -0.13, "PBEsol": -0.1}, {"member": "W(110) with 6.2 more O per nm²: N in place of O (built at O97), 1.3 Å outside the electrode's outer plane at interface 1: O140, 3.1 Å from the defect's centre, with bonds to two Hf and two W", "r²SCAN": 0.17, "LAK": 0.17, "PBEsol": 0.16}], "agreement": {"margin": 0.1, "all methods": {"on_each_member's_sign": {"agree": 3, "disagree": 0, "too_close_to_tell": 1}, "on_each_pair's_order": {"agree": 5, "disagree": 0, "too_close_to_tell": 1}}, "LAK against r²SCAN": {"on_each_member's_sign": {"agree": 4, "disagree": 0}, "on_each_pair's_order": {"agree": 5, "disagree": 0, "too_close_to_tell": 1}, "mean_difference": -0.01, "mean_absolute_difference_as_percent_of_the_mean_size": 4.2, "mean_absolute_difference_in_changes_between_members_as_percent_of_their_mean_size": 2.6}, "PBEsol against r²SCAN": {"on_each_member's_sign": {"agree": 3, "disagree": 0, "too_close_to_tell": 1}, "on_each_pair's_order": {"agree": 5, "disagree": 0, "too_close_to_tell": 1}, "mean_difference": 0.0, "mean_absolute_difference_as_percent_of_the_mean_size": 6.3, "mean_absolute_difference_in_changes_between_members_as_percent_of_their_mean_size": 6.2}}}, {"quantity": "the change that the defect makes in an atom's Ti 2p binding energy, in eV", "methods_and_checks": ["XPS binding energies by ΔSCF in VASP 6.6.1, with plane waves to 420 eV and PAW potentials, in the meta-GGA r²SCAN, the meta-GGA LAK and the GGA PBEsol, each self-consistent. A binding energy is the total energy with one core electron taken from one atom, less the ground state's, with the atoms held. The valence electrons relax about the hole. The hole is spherical and has no spin, and the other core electrons are frozen, so there are no multiplets, spin–orbit splittings, satellites or widths. The structures were relaxed beforehand in our DFT code's r²SCAN. The runs have the one k-point (¼, ¼, 0), 0.2 eV of Gaussian smearing and no spin. The electron goes to the Fermi level, so the cell stays neutral. The hole's periodic images are removed by this study's own model of a Gaussian charge between grounded plates, with the oxide's calculated optical permittivity. The metal's electrons screen the hole, partly on its own atom, whose gain is counted in the bands within about 1 eV of the Fermi level. Holes are made only in the metal and within about 5.5 Å of it, since in so small a cell a further one and its images can pull the oxide's conduction band down to the Fermi level. The defect has the lowest form that a search found near its site, from starts that were built by rule or proposed by learned potentials. It's named as it was built, and its bonds show what it became. Only a few of the added and near atoms have a hole. Most near ones were picked for a bond to an added atom or for the largest change of their potential in our DFT code, so they aren't typical. The Fermi level sets its charge. Its own images are removed by that model too, with the static permittivity and a charge that is fitted to the far atoms' levels. Each binding energy is calculated as a difference from the same line in a gas, and put on an absolute scale by the measured Ti 2p₃/₂ at 465.4 eV in TiCl₄ (as given in Kahk, Faraday Discuss., 236, 364, 2022). A shift uses no measured value. Against measurements, this study's HSE06 values (r²SCAN's at metals) were off on average by 0.32 eV (28.4%) in 55 shifts of atoms at interfaces or defects (with the right sign in 50 of the 51 of 0.3 eV or more), 0.33 eV (12.1%) in 16 shifts between layers (with the right sign in 16 of the 16 of 0.3 eV or more) and 0.42 eV (42% of a typical shift of 1 eV) in 38 lines counted from another element's or from a metal's Fermi level. Our marks are 25% with nine right signs in ten for each of the first two groups, and 0.5 eV for the third. By those, the first misses. Without GeO₂'s values, whose miss led us to change Ge's PAW file, the first group was 0.29 eV (26.6%) off, and the first misses. 49 more measured values have no calculated one. A measured peak's assignment to a bonding is itself often inferred, and some were measured on another shell, as Ga's and Ge's 3d. As a test of the frozen core, HSE06's shifts between gas molecules were set against all-electron ΔSCF in PySCF: Ti 2p was, in one shift, 0.29 eV (7%) too large. Each value is one atom's, in one small model, and atoms of one bonding differ by a few tenths of an eV in a glass. The core is frozen but for the hole."], "members": [{"member": "TiN(001) with 5.2 more O per nm²: N in place of O (built at O287), 2.1 Å into the amorphous HfO₂ from the electrode's outer plane at interface 1: Ti129, bonded to the added N, with bonds to six N", "r²SCAN": -0.77, "LAK": -0.76, "PBEsol": -0.77}, {"member": "TiN(001): N in place of O (built at O150), 2.4 Å into the amorphous HfO₂ from the electrode's outer plane at interface 1: Ti117, bonded to the added N, with bonds to six N", "note": "With the defect, 31 bonds beyond the defect's own atoms have formed or broken, so the changes include a rearrangement of the stack.", "r²SCAN": -0.12, "LAK": -0.12, "PBEsol": -0.08}], "agreement": {"margin": 0.1, "all methods": {"on_each_member's_sign": {"agree": 1, "disagree": 0, "too_close_to_tell": 1}, "on_each_pair's_order": {"agree": 1, "disagree": 0}}, "LAK against r²SCAN": {"on_each_member's_sign": {"agree": 2, "disagree": 0}, "on_each_pair's_order": {"agree": 1, "disagree": 0}, "mean_difference": 0.005, "mean_absolute_difference_as_percent_of_the_mean_size": 1.1, "mean_absolute_difference_in_changes_between_members_as_percent_of_their_mean_size": 1.5}, "PBEsol against r²SCAN": {"on_each_member's_sign": {"agree": 1, "disagree": 0, "too_close_to_tell": 1}, "on_each_pair's_order": {"agree": 1, "disagree": 0}, "mean_difference": 0.02, "mean_absolute_difference_as_percent_of_the_mean_size": 4.5, "mean_absolute_difference_in_changes_between_members_as_percent_of_their_mean_size": 6.2}}}]}